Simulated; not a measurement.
{"title": "the first reaction of F₂ near the Ge–Ge back bond of (*Ge)₂(*SiF)GeF, on Si₀.₅Ge₀.₅(100)-(2×1), with one F on each dimer atom", "sort": "an etchant's first reaction at a bond", "process": "chemical etching, by neutral molecules or atoms in a vacuum, with no ions, light or solvent", "equation": "the surface + F₂(g) → F (on a further Si47 and a further Ge50) + F (on its neighbour Ge44), with the surface's Si47–Ge50 parted", "notation": "A star marks an atom that is bound to the rest of the solid, a dot a dangling bond, and (g) one molecule or atom in the gas.", "surface": "Si₀.₅Ge₀.₅(100)-(2×1), with one F on each dimer atom. It was made from the H-ended face, with F in place of each H.", "molecules": ["F₂, fluorine"], "method": {"slab": "The slab was cut from the bulk crystal, with 7 atomic layers and an H-capped back. The lowest 2 layers and their H are held. For this record DFT relaxed all but the 32 held atoms of the slab's 80 (Ge₂₈Si₂₈H₁₆F₈), in a periodic cell of 11.07 by 11.07 Å at 90° (1.22 nm²) that is 27.5 Å high.", "dft": "Plane-wave PAW DFT, with a cutoff of 570 eV (around which the plane waves fade out), a 2×2 mesh of k-points shifted from Γ by 0.5 and 0.5 of a step, Gaussian smearing of 0.01 eV and a dipole correction. Each gas is one molecule in a box, at the same cutoff. Structures were converged on r²SCAN+rVV10's own forces, to 0.03 eV/Å unless a doubt says otherwise, by our optimiser, in which a learned potential only chooses the next point. Each energy is then a single point with a search for lower electronic states, magnetic ones included. The values in HSE06-D3(BJ), rev-vdW-DF2 and RPBE are such single points on r²SCAN+rVV10's structures, and not those methods' own minima or saddles. RPBE has no dispersion term, so can put a state that dispersion binds, as it does a large adsorbed molecule, far too high.", "search": "Paths were searched with the potential PET-MAD (PET-MAD-S 1.6, learned from r²SCAN without spin), with D3(BJ) added. From 5 choices of reacting atoms it relaxed 112 poses with the bonds half made, tried to climb from 22 of them to saddles, and drove the bonds from 10 other starts, and found 11 paths, repeats included. The choices were of these sorts: end on; side on. 2 of the lowest paths were then tried in DFT. The record gives one that runs downhill from the gas if there is one, and otherwise the lowest, preferring those without side reactions. Each saddle has a negative curvature in DFT, and was followed down on both sides. A lower path, or another reaction altogether, may exist. Any barrier between the gas and the path's start wasn't searched for in DFT. Beside those counts, a second search from 40 new starts, with another learned potential, offered DFT no further path. Paths that begin after some other reaction were refused.", "zero_point_terms": "They are harmonic, from the vibrations of 9 atoms at and around the reacting bonds, with all the others held.", "warnings": "The optimiser's points go through the program's interface for dynamics, which can warn of a trajectory's energy whenever the search jumps to an unrelated structure. A real change of electronic state at a given structure shows against its single point, and is then listed as a doubt."}, "known_errors": ["Where 17 saddles from the same search were set against experiments, mostly for small molecules on silicon and metals, r²SCAN+rVV10's energy from the gas was off by 0.38 eV on average (70% of their mean size), and too low in 16. Against seven measured activation energies of eliminations from silanes, halodisilanes and germanes in the gas, r²SCAN+rVV10 with zero-point terms was off by 0.18 eV on average (8%), and missed our mark on the changes between like reactions (0.28 eV off, or about 100% of their mean size). On those molecules ωB97M-V (7%) and CCSD(T) (5%) met our marks. The highest step of one atom's removal didn't predict the measured activation energies of eight whole etches of Si and SiO₂, and missed our mark. Three of those, all by halogens or their atoms, had a stage for which no path to a stable product was found, and the other five were off by 0.8 eV on average (about 80%).", "In a random 44 steps with a whole barrier, a harder search from another seed moved that by a mean 0.04 eV (3%), and lowered no highest saddle by over 0.05 eV, but in two it found only a barrier 0.3 or 0.5 eV (5 or 48%) higher. Of eight with a partial or stray path, it lowered one by 1.05 eV (75% of those barriers' mean). Of 11 with no barrier, it gave a saddle in one. ", "Energies are electronic ones, extrapolated to no smearing, with no zero-point, thermal or entropy terms and no spin–orbit coupling. They hold for this slab and coverage, and the slab's size wasn't varied for this case.", "Only this bond was searched, so the etchant may react more easily at another. "], "doubts": ["The alloy is one random arrangement, with each layer half Ge and every dimer Si–Ge, whereas Ge gathers at a real face.", "Some of these results are doubtful; see the notes after them."], "reacting_bonds": {"mechanism_searched": "A search for the cleavage of just this bond found no path from the whole etchant and surface. So this one asked only for one F–F bond's parting beside it, and the equation tells what followed.", "how_the_search_began": "end on", "bonds_to_break": ["F81–F82"], "pairs_that_the_search_drew_together": ["Ge44–F81"]}, "outcome": "One saddle was found on the path.", "values": [{"quantity": "barrier", "definition": "The energy of the saddle less that of the path's start.", "eV": {"r²SCAN+rVV10": 0.05, "HSE06-D3(BJ)": 0.13, "rev-vdW-DF2": 0.02, "RPBE": 0.09}, "agreement": "The slab's 3 methods with dispersion span 0.11 eV.", "zero_point_term_to_add_eV": {"r²SCAN+rVV10": -0.02}}, {"quantity": "saddle's energy from the gas", "definition": "The energy of the saddle less that of the reactants apart. It's negative where the saddle lies below the gas's level.", "eV": {"r²SCAN+rVV10": -0.22, "HSE06-D3(BJ)": 0.09, "rev-vdW-DF2": -0.17, "RPBE": 0.27}, "agreement": "The slab's 3 methods with dispersion disagree on the sign, and span 0.31 eV, or 141% of r²SCAN+rVV10's value. RPBE, without dispersion, has the opposite sign to r²SCAN+rVV10.", "zero_point_term_to_add_eV": {"r²SCAN+rVV10": 0.0}}, {"quantity": "reverse barrier", "definition": "The energy of the saddle less that of the path's end.", "eV": {"r²SCAN+rVV10": 4.84, "HSE06-D3(BJ)": 4.78, "rev-vdW-DF2": 4.69, "RPBE": 4.43}, "agreement": "The slab's 3 methods with dispersion span 0.15 eV, or 3% of r²SCAN+rVV10's value.", "zero_point_term_to_add_eV": {"r²SCAN+rVV10": -0.03}}, {"quantity": "largest rise", "definition": "Each method's own largest rise from one state to a later one, between the reactants and the products, among the states that it calculated. In r²SCAN+rVV10 it's from the path's start to the saddle.", "eV": {"r²SCAN+rVV10": 0.05, "HSE06-D3(BJ)": 0.13, "rev-vdW-DF2": 0.02, "RPBE": 0.27}, "agreement": "The slab's 3 methods with dispersion span 0.11 eV.", "zero_point_term_to_add_eV": {"r²SCAN+rVV10": -0.02}}, {"quantity": "adsorption energy", "definition": "The energy of the path's start less that of the reactants apart. It's negative where the gas binds, before it reacts. Only places near the reacting sites were searched.", "eV": {"r²SCAN+rVV10": -0.28, "HSE06-D3(BJ)": -0.04, "rev-vdW-DF2": -0.19, "RPBE": 0.18}, "agreement": "The slab's 3 methods with dispersion agree on the sign, and span 0.24 eV, or 86% of r²SCAN+rVV10's value. RPBE, without dispersion, has the opposite sign to r²SCAN+rVV10.", "zero_point_term_to_add_eV": {"r²SCAN+rVV10": 0.02}}, {"quantity": "reaction energy", "definition": "The energy of the path's end less that of the reactants apart. It's negative where the step releases energy. The product is the minimum in which this path ends, and may not be the lowest.", "eV": {"r²SCAN+rVV10": -5.06, "HSE06-D3(BJ)": -4.69, "rev-vdW-DF2": -4.86, "RPBE": -4.16}, "agreement": "The slab's 3 methods with dispersion agree on the sign, and span 0.37 eV, or 7% of r²SCAN+rVV10's value. RPBE, without dispersion, has the same sign as r²SCAN+rVV10.", "zero_point_term_to_add_eV": {"r²SCAN+rVV10": 0.03}}], "rate_constants": {"about": "log₁₀ of rates in s⁻¹ over one saddle at one site, by harmonic transition-state theory. Each takes its method's energies, and r²SCAN+rVV10's quantum vibrations of the atoms that the zero-point terms cover, with those under 50 cm⁻¹ raised to that. The spread is that of the methods with dispersion. It isn't the whole error, since tunnelling, other paths, anharmonic motion and the other atoms' entropy are left out. None is given where a barrier is too low for the theory, or from a molecule that the method binds by under 3kT. They haven't been checked against measurements, and aren't rates of growth or etching.", "tables": [{"of": "From the gas over the saddle. It's for a free site and an ideal gas at 1 Torr, and holds while adsorbed molecules mostly desorb again. None is given where they would mostly fill the site.", "rates": [{"celsius": 25, "log10_per_second": {"r²SCAN+rVV10": null, "HSE06-D3(BJ)": 1.1, "rev-vdW-DF2": null, "RPBE": -2.0}}, {"celsius": 250, "log10_per_second": {"r²SCAN+rVV10": null, "HSE06-D3(BJ)": 1.9, "rev-vdW-DF2": 4.4, "RPBE": 0.2}}, {"celsius": 600, "log10_per_second": {"r²SCAN+rVV10": 4.4, "HSE06-D3(BJ)": 2.6, "rev-vdW-DF2": 4.0, "RPBE": 1.5}, "spread_in_decades": 1.8}]}, {"of": "From the path's start over the saddle. The molecule can desorb instead, so this doesn't rank gases by how readily they react.", "rates": [{"celsius": 25, "log10_per_second": {"r²SCAN+rVV10": 11.8, "HSE06-D3(BJ)": null, "rev-vdW-DF2": null, "RPBE": null}}, {"celsius": 250, "log10_per_second": {"r²SCAN+rVV10": 12.1, "HSE06-D3(BJ)": null, "rev-vdW-DF2": null, "RPBE": null}}, {"celsius": 600, "log10_per_second": {"r²SCAN+rVV10": 12.3, "HSE06-D3(BJ)": null, "rev-vdW-DF2": null, "RPBE": null}}]}, {"of": "Backwards from the path's end over the saddle.", "rates": [{"celsius": 25, "log10_per_second": {"r²SCAN+rVV10": -68.3, "HSE06-D3(BJ)": -67.3, "rev-vdW-DF2": -65.9, "RPBE": -61.5}, "spread_in_decades": 2.4}, {"celsius": 250, "log10_per_second": {"r²SCAN+rVV10": -33.2, "HSE06-D3(BJ)": -32.6, "rev-vdW-DF2": -31.8, "RPBE": -29.3}, "spread_in_decades": 1.4}, {"celsius": 600, "log10_per_second": {"r²SCAN+rVV10": -14.5, "HSE06-D3(BJ)": -14.2, "rev-vdW-DF2": -13.7, "RPBE": -12.2}, "spread_in_decades": 0.8}]}]}, "notes": ["In the potential, 9 of the 11 paths that were found reached the product with no saddle."], "states": {"about": "All of these are r²SCAN+rVV10's, unless a key names another method. An atom's number is its place in the cell, and a bonded neighbour is any atom within about 1.3 times the sum of the covalent radii, which at a saddle can be a mere contact. Energies count from the surface before the step, with any arriving gas far away. An imaginary wavenumber is from DFT's curvature along a direction that the optimiser's model gave, so its size is a lower limit. Bader's charges are left out where their basins were doubtful, and on a slab with covalent bonds between like atoms, where their signs can mislead. Löwdin's are on another scale, and are too positive by the electrons that their orbitals miss, as their mean shows. A slab's gap and edges are those of the whole thin slab at its k-points, surface states and underside included, so they aren't the material's own. Those points omit Γ, so they can overstate even the slab's gap, and serve only to compare states. Where a molecule has no bound empty level, its LUMO is a state of its box. The dipole is the whole cell's, and is positive where its positive end is on top.", "in_order": [{"state": "the surface before the step", "is": "a minimum", "bonded_neighbours_Å": {"Ge44": "Si51 2.38, Ge52 2.44, Ge39 2.45, Ge36 2.45"}, "loewdin_charges_e": {"Ge44": -0.07, "mean of all atoms": 0.04}, "gap_eV": {"r²SCAN+rVV10": 1.4, "HSE06-D3(BJ)": 1.82}, "band_edges_from_the_vacuum_eV": {"r²SCAN+rVV10": {"highest_filled": -7.02, "lowest_empty": -5.61}, "HSE06-D3(BJ)": {"highest_filled": -7.36, "lowest_empty": -5.54}}, "dipole_e_Å": -1.38}, {"state": "the arriving gas", "is": "a molecule of F₂", "lengths_Å": {"F81–F82": 1.4}, "bonded_neighbours_Å": {"F81": "F82 1.40", "F82": "F81 1.40"}, "loewdin_charges_e": {"F81": 0.02, "F82": 0.02, "mean of all atoms": 0.02}, "homo_lumo_gap_eV": {"r²SCAN+rVV10": 4.73, "HSE06-D3(BJ)": 7.19}}, {"state": "the path's start", "is": "a minimum", "energy_eV": -0.28, "lengths_Å": {"F81–F82": 1.42, "Ge44–F81": 3.82}, "bonded_neighbours_Å": {"Ge44": "Si51 2.38, Ge52 2.44, Ge39 2.45, Ge36 2.45", "F81": "F82 1.42", "F82": "F81 1.42"}, "loewdin_charges_e": {"Ge44": -0.06, "F81": 0.0, "F82": 0.0, "mean of all atoms": 0.04}, "gap_eV": {"r²SCAN+rVV10": 1.02, "HSE06-D3(BJ)": 1.83}, "dipole_e_Å": -1.37}, {"state": "the saddle", "is": "a saddle", "energy_eV": -0.22, "lengths_Å": {"F81–F82": 1.44, "Ge44–F81": 3.4}, "imaginary_wavenumber_per_cm": 136, "bonded_neighbours_Å": {"Ge44": "Si51 2.38, Ge52 2.44, Ge36 2.45, Ge39 2.45", "F81": "F82 1.44", "F82": "F81 1.44"}, "loewdin_charges_e": {"Ge44": -0.06, "F81": -0.03, "F82": 0.0, "mean of all atoms": 0.04}, "gap_eV": {"r²SCAN+rVV10": 0.45, "HSE06-D3(BJ)": 1.41}, "dipole_e_Å": -1.39}, {"state": "the path's end", "is": "a minimum", "energy_eV": -5.06, "lengths_Å": {"F81–F82": 2.59, "Ge44–F81": 3.86}, "bonded_neighbours_Å": {"Ge44": "F82 1.86, Si51 2.39, Ge52 2.43, Ge39 2.46, Ge36 2.76", "F81": "Si47 1.72, Ge50 1.97", "F82": "Ge44 1.86"}, "loewdin_charges_e": {"Ge44": 0.38, "F81": -0.39, "F82": -0.53, "mean of all atoms": 0.04}, "gap_eV": {"r²SCAN+rVV10": 1.23, "HSE06-D3(BJ)": 1.62}, "dipole_e_Å": -1.36, "other_bonds_since_the_reactants": "Ge44–F82, Si47–F81 and Ge50–F81 formed, and Si47–Ge50 parted"}]}, "structures": {"about": "Positions in Å of the reacting groups and the atoms that hold them, with the vacuum along +z. The minima and saddles are r²SCAN+rVV10's. The slab is periodic in its plane, so two bonded atoms may be printed a cell apart.", "the path's start": "Ge36 5.54 2.77 12.41; Ge39 8.34 0.00 12.63; Ge44 6.84 1.41 13.97; Si47 9.76 -1.43 13.94; Ge50 8.81 -3.33 15.07; Si51 5.01 0.43 15.14; Ge52 7.76 3.37 15.10; F81 8.28 -0.67 16.83; F82 8.33 0.74 16.86", "the saddle": "Ge36 5.54 2.77 12.40; Ge39 8.34 0.00 12.64; Ge44 6.85 1.42 13.97; Si47 9.76 -1.43 13.96; Ge50 8.81 -3.34 15.08; Si51 5.01 0.44 15.13; Ge52 7.75 3.38 15.11; F81 8.41 -0.53 16.27; F82 8.36 0.83 16.74", "the path's end": "Ge36 5.67 2.61 12.53; Ge39 8.32 0.05 12.58; Ge44 7.11 1.18 14.40; Si47 9.89 -1.20 13.85; Ge50 8.63 -3.97 15.39; Si51 5.00 0.41 15.22; Ge52 7.77 3.38 15.19; F81 9.08 -2.07 15.08; F82 8.32 0.36 15.56"}, "notes_on_the_results": {"doubts": ["By the path's end, Si47–Ge50 parted too. The search didn't ask for that, and the energies include it."]}, "run_times": ["r²SCAN+rVV10 relaxation, with the learned potential PET-MAD choosing the steps, 10 runs (80 to 82 atoms): 42 to 357 s each on 16 vCPUs (AMD EPYC, Intel Xeon).", "r²SCAN+rVV10 single point, with a search for lower electronic states, 13 runs (80 to 82 atoms): 64 to 593 s each on 16 vCPUs (AMD EPYC, Intel Xeon).", "search for the step's paths with the learned potential PET-MAD and D3(BJ), 2 runs (82 atoms): 601 to 5,182 s each on 16 vCPUs (AMD EPYC, Intel Xeon).", "starts for a second search with the learned potential PET-MAD and D3(BJ), 2 runs (82 atoms): 192 to 285 s each on 8 vCPUs (AMD EPYC).", "searches for saddles and their ends with a learned potential, and not DFT, 2 runs (82 atoms): 79 to 128 s each on one shared H100.", "r²SCAN+rVV10 relaxation of a molecule in the DFT code, with the learned potential PET-MAD choosing the steps (2 atoms): 16 s on 8 vCPUs (AMD EPYC).", "r²SCAN+rVV10 single point of a molecule in the DFT code, with a search for lower electronic states (2 atoms): 18 s on 8 vCPUs (AMD EPYC).", "r²SCAN+rVV10 search for saddles and their ends in the DFT code, with the learned potential PET-MAD choosing the steps, 2 runs (82 atoms): 1,218 to 3,964 s each on 16 vCPUs (AMD EPYC).", "search for the lowest product with the learned potential PET-MAD and D3(BJ) (82 atoms): 184 s on 16 vCPUs (Intel Xeon).", "rev-vdW-DF2 single point of a molecule in the DFT code, with a search for lower electronic states (2 atoms): 8 s on 8 vCPUs (AMD EPYC).", "RPBE single point of a molecule in the DFT code, with a search for lower electronic states (2 atoms): 5 s on 8 vCPUs (AMD EPYC).", "HSE06-D3(BJ) single point of a molecule in the DFT code, with a search for lower electronic states (2 atoms): 14 s on 8 vCPUs (AMD EPYC).", "ωB97M-V single point of a molecule in the DFT code, with a search for lower electronic states (2 atoms): 33 s on 8 vCPUs (AMD EPYC).", "rev-vdW-DF2 single point, with a search for lower electronic states, 4 runs (80 to 82 atoms): 71 to 160 s each on 16 vCPUs (AMD EPYC, Intel Xeon).", "RPBE single point, with a search for lower electronic states, 4 runs (80 to 82 atoms): 47 to 97 s each on 16 vCPUs (AMD EPYC).", "HSE06-D3(BJ) single point, with a search for lower electronic states, 3 runs (80 to 82 atoms): 18 to 19 s each on one H200.", "ωB97M-V single point, with a search for lower electronic states, 2 runs (80 to 82 atoms): 55 to 58 s each on one H200.", "r²SCAN+rVV10 force constants by finite differences in the DFT code, 8 runs (80 to 82 atoms): 981 to 1,903 s each on 16 vCPUs (AMD EPYC 9755, Intel Xeon 6975P-C).", "r²SCAN+rVV10 force constants by finite differences in the DFT code (2 atoms): 20 s on 8 vCPUs (AMD EPYC).", "rev-vdW-DF2 single points on 3 structures in the DFT code, with a search for lower electronic states (82 atoms): 300 s on 16 vCPUs (AMD EPYC).", "RPBE single points on 3 structures in the DFT code, with a search for lower electronic states (82 atoms): 228 s on 16 vCPUs (AMD EPYC).", "HSE06-D3(BJ) single points on 3 structures in the DFT code, with a search for lower electronic states (82 atoms): 1,768 s on 16 vCPUs (AMD EPYC).", "search for open lines to the bond with the learned potential PET-MAD and D3(BJ) (82 atoms): 640 s on 16 vCPUs (AMD EPYC).", "r²SCAN+rVV10 search for a direct attack in the DFT code, with the learned potential PET-MAD choosing the steps (82 atoms): 1,557 s on 16 vCPUs (Intel Xeon).", "search for an intact product with the learned potential PET-MAD and D3(BJ) (82 atoms): 363 s on 16 vCPUs (AMD EPYC).", "HSE06-D3(BJ) single point, with a search for lower electronic states (82 atoms): 21 s on one H100."]}